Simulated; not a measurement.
{"property": "capture of carriers at a defect's level", "host": "α-quartz SiO₂", "formula": "SiO2", "space_group": "P3_221", "defect": "Mg on a site of Si next to Sn on a site of Si", "symbol": "Mg_Si–Sn_Si", "level": "(+1/0)", "series": ["Capture at the levels of Mg_Si–Sn_Si in α-quartz SiO₂", "Capture at the (+1/0) level of Mg_Si in α-quartz SiO₂, alone and with a neighbouring defect", "Capture at the (+1/0) level of Sn_Si in α-quartz SiO₂, alone and with a neighbouring defect"], "method": "Every value is calculated by DFT, and not measured, in our plane-wave PAW DFT code. Each is under its method's name: the screened hybrid HSE06; DD-r²SCAN, which is r²SCAN with a share of 1/ε∞ = 0.417 of unscreened exact exchange; the middle-range hybrid HISS; or plain r²SCAN, whose gap is too narrow. The cell has 144 sites, on r²SCAN's lattice, with one mean-value k-point and smooth cutoffs centred on 510 eV (HSE06 and HISS) and 540 eV (DD-r²SCAN and r²SCAN). Each charge's start came from a search of many sites, shapes and spins in r²SCAN and HSE06, on an earlier build. HSE06 relaxed those starts. To find two states that a downhill path joins, one charge's structure is then given the other charge and relaxed. Each method relaxed both states at those spins, and followed each along the line through the minima, with closed shells kept unpolarised. Lower electronic states were searched for at both minima's structures, and not at the other points. The points take a looser SCF tolerance than the default, which moved a test's energy by under 0.2 meV. Where the carrier leaves its orbital on the defect, the difference of the two curves is extended as a straight line. Levels have Kumagai and Oba's correction (Phys. Rev. B 89, 195205), and count from that method's own band edges. The ions beyond the cell are added, as a second vibration that a point charge displaces, to the relaxation energies, Huang–Rhys factors, light, barriers and cross-sections. Cross-sections follow Alkauskas, Yan and Van de Walle (Phys. Rev. B 90, 075202), on each method's anharmonic curves. All take HSE06's electron–phonon coupling with the bands within 26 meV of the edge, uncorrected for the cell's charge, and a point charge's Sommerfeld factor at HSE06's harmonic mean mass. That analysis is by our own code. There is no spin–orbit coupling, dispersion term, vibrational entropy or narrowing of the gap by vibrations.", "lab_check": {"result": "This kind missed most of the marks that were set before it was compared with measurements. Only its levels passed. The figures are HSE06's, mostly for Si, Ge and GaN, and no gate oxide or silicon nitride was checked.", "levels": "Passed in HSE06 and DD-r²SCAN, and missed in the other two. 55 of 57 were found, and missed by 0.13 eV on average (10% of the gap), and by up to 0.67. DD-r²SCAN's missed by 0.13, HISS's by 0.18 and r²SCAN's by 0.28. Differences within a host missed by 0.14 eV, which is 90% of their mean size, though those over 0.2 eV had the right sign in 93% of pairs. The only three in oxides (Ga₂O₃ and ZnO) were all about 0.4 eV too shallow (34 to 71% of their depth). HSE06's gaps of GaN and AlN are 8% too narrow, and the other hybrids' 5 to 16% too wide. Oxides' gaps may be further off.", "relaxation_energies": "Missed. 20 were too large by 0.17 eV on average (53% of the measured mean), as an offset and not a factor, and the other hybrids' were larger still. In GaN about 0.07 eV of that comes from how the measured ones are defined. Changes within a host were good to 28%, and those over 0.1 eV had the right sign in 96% of pairs. Ten phonon energies were 37% too low, largely as they leave out the ions beyond the cell.", "light": "Missed. All 16 energies were too low, by 0.45 eV on average (17%; DD-r²SCAN's missed by 12% and HISS's by 11%) and by up to 1.3 in ZnO, though changes over 0.2 eV within a host all had the right sign. Ten widths in GaN were within 11% on average, but their order was unreliable.", "cross_sections": "Missed badly. 30 of 44 got a value. The 16 that release under three times their relaxation energy were off by a median factor of 10, and by up to 10⁵. The other 14 were off by a median factor of about 6,000, and by up to 10¹⁰ or more, nearly all too low, as were all 7 at attractive centres.", "barriers": "Missed. The cross-sections' own had a value for only 11, which missed by 0.02 eV on average, or as much as their size. Of the 16 classical barriers on the curves, 8 were under 0.1 eV, and the rest were 0.12 to 2.3 eV. So a high barrier or a small cross-section here doesn't show that the real capture is slow."}, "known_error": "A random sample, of 69 levels of 25 defects, was repeated in HSE06 in a cell about twice as large, at one k-point. In gaps over 2 eV the levels moved by 0.3% of the gap on average, the relaxation energies by 1.5% of their mean and the barriers by 5% of theirs. In narrower gaps those were 1.3%, 7% and 27%, the last mostly in a few cases. Cross-sections typically moved under twofold, but at worst by over 10⁵ (in Ge). By the later, fuller set of those repeats, about one in nine distances between the minima, and one in seven Huang–Rhys factors, moved by 10% or more. Searching 26 crossings in all coordinates changed their barriers by about 20% of their mean, and lowered 5 by over 0.1 eV. In a small cell, VASP's HSE06 repeated 172 sums of the two relaxation energies to 0.3% of their mean in the wider gaps, and to 0.5% in the narrower. In one more it ended in another electronic state, and was 55% higher. A barrier that rests on an extended curve is rough. Searching 61 defects again, with three times the random moves, found a lower state at 7 of their 183 stable charges (4%).", "definitions": "Q is the mass-weighted distance along the straight line from the higher charge's minimum (x = 0) to the lower's (x = 1). A charge's relaxation energy is its energy at the other's structure above its own minimum. Its phonon energy is from the cell's curvature along Q about that minimum, and its Huang–Rhys factor counts the phonons in its relaxation. A barrier on the curves is the least classical energy at which the two states meet, with the carrier at its band's edge. Tunnelling or a crossing off the line can make a real activation energy far lower, and a repulsive centre's field adds to it. Marcus's is (released − λ)²/4λ, for the mean relaxation energy λ, where the two are within twofold. A capture is inverted if it releases more than the final charge's relaxation energy. Light's energies are vertical ones, between the level and that band's edge. They're given where they lie in the gap and both charges keep the carrier on the defect, and don't show that it glows. A width is at half height, for a Gaussian. It takes one vibration along the line for all those in the cell, and so is narrower than they would give wherever soft and stiff ones both take part. A cross-section is for direct capture by many phonons alone, into one final structure, and is the coefficient over √(3kT/m), with the density-of-states mass. It leaves out capture through excited or hydrogen-like states, other vibrations, Auger capture and light, so a real one can be far larger. The carrier is taken to be in its band, though many oxides trap holes by themselves. A host's atom between the sites, with an empty site beside it, has sometimes just swung aside by about 1 Å, with its bonds whole. A small v is a vacancy.", "notes_with_values_in_HSE06_unless_they_name_another_method": ["Some of these results are doubtful; see the notes after them."], "band_gap_eV": {"HSE06": 7.82, "DD-r²SCAN": 10.58, "HISS": 8.97, "r²SCAN": 6.61}, "level_above_valence_band_eV": {"HSE06": 1.61, "DD-r²SCAN": 3.22, "HISS": 2.18, "r²SCAN": 0.78}, "distance_between_the_minima_u½Å": {"HSE06": 4.48, "DD-r²SCAN": 4.52, "HISS": 4.46, "r²SCAN": 4.54}, "longest_move_of_an_atom_Å": {"HSE06": 0.55, "DD-r²SCAN": 0.55, "HISS": 0.54, "r²SCAN": 0.52}, "part_of_each_relaxation_energy_from_ions_beyond_the_cell_eV": 0.33, "states": [{"charge": 1, "net_spin_μB": 1, "structure_in_HSE06": "One O lies between the sites, with 1 O at 1.30 Å and 1 Sn at 2.24 Å. One Mg lies between the sites, with 5 O at 1.86 to 2.43 Å. One Sn lies 0.87 Å from a 4-fold site of Si, with 5 O at 1.90 to 2.24 Å. A 4-fold site of Si is empty, 1.56 Å from the O, 1.88 Å from the Mg and 2.26 Å from the Sn. A 2-fold site of O is empty, 1.50 Å from the O, 3.35 Å from the Mg and 1.05 Å from the Sn. The two empty sites are 1.62 Å apart.", "relaxation_is_a_rough_one_from_an_extended_curve_in": "r²SCAN", "relaxation_energy_eV": {"HSE06": 1.61, "DD-r²SCAN": 2.04, "HISS": 1.98, "r²SCAN": 1.13}, "phonon_energy_meV": {"HSE06": 28, "DD-r²SCAN": 29, "HISS": 29, "r²SCAN": 25}, "Huang_Rhys_factor": {"HSE06": 49.0, "DD-r²SCAN": 63.0, "HISS": 60.0, "r²SCAN": 34.0}}, {"charge": 0, "net_spin_μB": 0, "structure_in_HSE06": "One O lies between the sites, with 1 O at 1.45 Å and 1 Sn at 2.04 Å. One Mg lies between the sites, with 4 O at 1.82 to 2.14 Å. One Sn lies about midway between a 4-fold site of Si and a 2-fold site of O, both empty, with 5 O at 1.92 to 2.26 Å. A 4-fold site of Si is empty, 1.57 Å from the O, 1.49 Å from the Mg and 2.17 Å from the Sn.", "relaxation_energy_eV": {"HSE06": 1.93, "DD-r²SCAN": 2.09, "HISS": 2.04, "r²SCAN": 1.76}, "phonon_energy_meV": {"HSE06": 35, "DD-r²SCAN": 36, "HISS": 35, "r²SCAN": 34}, "Huang_Rhys_factor": {"HSE06": 48.0, "DD-r²SCAN": 51.0, "HISS": 51.0, "r²SCAN": 44.0}}], "electron_capture": {"reaction": "Mg_Si–Sn_Si(+1) + e⁻ → Mg_Si–Sn_Si(0)", "centre": "attractive", "energy_released_eV": {"HSE06": 6.21, "DD-r²SCAN": 7.36, "HISS": 6.79, "r²SCAN": 5.82}, "barrier_on_the_curves_eV": {"HSE06": "over 2.5", "DD-r²SCAN": "over 2.5", "HISS": "over 2.5", "r²SCAN": "over 2.5"}, "Marcus's_barrier_eV": {"HSE06": "over 2.5", "DD-r²SCAN": "over 2.5", "HISS": "over 2.5", "r²SCAN": "over 2.5"}, "emitted_light_eV": {"HSE06": 4.29, "DD-r²SCAN": 5.27, "HISS": 4.75, "r²SCAN": 4.06}, "its_width_at_0_K_eV": {"HSE06": 0.62, "DD-r²SCAN": 0.65, "HISS": 0.65, "r²SCAN": 0.59}, "absorbed_light_that_frees_the_carrier_eV": {"DD-r²SCAN": 9.4, "HISS": 8.77}, "doubts_on_the_cross_section": "In HSE06 the capture releases over three times its relaxation energy, where one vibration gives far too little, and other routes usually take over. An attractive centre often captures much faster through its hydrogen-like states.", "direct_multiphonon_cross_section_at_300_K_cm²": {"HSE06": "under 1e-24", "DD-r²SCAN": "under 1e-24", "HISS": "under 1e-24", "r²SCAN": "under 1e-24"}, "in_HSE06": {"coupling_eV_per_u½Å": 0.023, "coupling_taken_at": "Mg_Si–Sn_Si(+1)", "Sommerfeld_factor_at_300_K": 25.0}}, "hole_capture": {"reaction": "Mg_Si–Sn_Si(0) + h⁺ → Mg_Si–Sn_Si(+1)", "centre": "neutral", "energy_released_eV": {"HSE06": 1.61, "DD-r²SCAN": 3.22, "HISS": 2.18, "r²SCAN": 0.78}, "barrier_rests_on_an_extended_curve_in": "HSE06, DD-r²SCAN, HISS and r²SCAN", "barrier_on_the_curves_eV": {"HSE06": 0.0, "DD-r²SCAN": 0.3, "HISS": 0.0, "r²SCAN": 0.05}, "Marcus's_barrier_eV": {"HSE06": 0.0, "DD-r²SCAN": 0.16, "HISS": 0.0, "r²SCAN": 0.08}, "emitted_light_eV": {"DD-r²SCAN": 1.18, "HISS": 0.2}, "its_width_at_0_K_eV": {"DD-r²SCAN": 0.65}, "absorbed_light_that_frees_the_carrier_eV": {"HSE06": 3.54, "DD-r²SCAN": 5.31, "HISS": 4.22, "r²SCAN": 2.55}, "no_cross_section": "No usable electron–phonon coupling was obtained."}, "agreement_between_methods": {"the_level_lies": {"in the gap's lower half": "HSE06, DD-r²SCAN, HISS and r²SCAN"}, "the_lower_barrier_on_the_curves_is": {"the hole's": "HSE06, DD-r²SCAN, HISS and r²SCAN"}, "the_electron's_capture_is": {"inverted": "HSE06, DD-r²SCAN, HISS and r²SCAN"}, "the_hole's_capture_is": {"not inverted": "HSE06 and r²SCAN", "inverted": "DD-r²SCAN and HISS"}, "range_of_λ_among_the_hybrids_as_percent_of_its_mean": 15}, "atoms_in_HSE06": {"orbital_that_takes_the_carrier": "By Löwdin's projections at x = 0.4 and one k-point, which can make like atoms differ, it has 59% on O1 (mostly p) and 31% on O2 (mostly p), and 0% on the half of the atoms that is furthest from the defect.", "bonds_and_near_distances_that_change_most_Å_from_+1_to_0": ["O2–Mg1 2.991 → 2.131", "O8–Mg1 2.145 → 2.612", "O9–Mg1 2.429 → 2.744", "O1–Sn1 2.235 → 2.040", "O2–O1 1.299 → 1.448", "Si1–O2 1.779 → 1.686"], "columns": "atom | place at x = 0, in Å from the defect's middle | move to x = 1, in Å | moments at x = 0 and 1, in μB | Bader charges likewise", "nearest_atoms": ["O1 | 0.05 -1.35 -0.16 | -0.10 0.03 -0.04 | 0.57 0.00 | -0.22 -0.56", "Mg1 | 1.46 1.58 -1.06 | -0.10 -0.53 -0.09 | 0.00 0.00 | 1.77 1.77", "Sn1 | -1.49 -0.01 0.74 | 0.08 -0.07 -0.06 | 0.00 0.00 | 2.64 2.64", "O2 | 0.32 -1.16 -1.41 | 0.24 0.26 -0.03 | 0.35 0.00 | -0.56 -0.94", "O3 | -0.49 1.33 -0.71 | -0.01 0.09 -0.03 | 0.00 0.00 | -1.57 -1.60", "O4 | 2.02 0.42 0.28 | 0.14 0.17 0.14 | 0.03 0.00 | -1.64 -1.66", "O5 | -1.46 1.01 2.35 | 0.01 0.01 -0.08 | 0.00 0.00 | -1.48 -1.50", "O6 | -3.05 0.52 -0.22 | 0.01 -0.02 0.04 | 0.00 0.00 | -1.49 -1.51", "O7 | -2.26 -1.51 1.81 | 0.01 -0.02 0.01 | 0.00 0.00 | -1.50 -1.53", "O8 | 2.94 3.12 -1.30 | -0.02 0.02 -0.04 | 0.00 0.00 | -1.70 -1.69", "O9 | 0.20 2.63 -2.85 | -0.08 0.02 -0.14 | 0.00 0.00 | -1.69 -1.68", "Si1 | 1.54 -2.25 -2.12 | -0.04 0.10 0.03 | 0.01 0.00 | 3.33 3.33", "O10 | 3.03 0.99 2.65 | 0.13 -0.09 0.16 | 0.00 0.00 | -1.68 -1.68"]}, "curves_in_HSE06": {"columns": "x | Q in u½Å | the cell's energy in eV above its own minimum, of Mg_Si–Sn_Si(+1) | of Mg_Si–Sn_Si(0). Brackets mark a point that the curve leaves out, as one charge's electrons are changing their state there or before it, and a dash one that wasn't obtained.", "points": ["-1.08 | -4.86 | 2.620 | 6.506", "-0.81 | -3.65 | 1.415 | 4.863", "-0.55 | -2.46 | 0.617 | 3.552", "-0.29 | -1.28 | 0.159 | 2.500", "0.00 | 0.00 | 0.000 | 1.595", "0.20 | 0.90 | 0.070 | 1.086", "0.40 | 1.79 | 0.267 | 0.667", "0.60 | 2.69 | 0.567 | 0.332", "0.80 | 3.59 | 0.932 | 0.096", "1.00 | 4.48 | (1.280) | 0.000", "1.25 | 5.61 | (1.670) | 0.234", "1.39 | 6.22 | – | 0.652", "1.53 | 6.86 | – | 1.471", "1.65 | 7.42 | – | 2.687"]}, "repeats": {"HSE06_in_72_sites_at_one_k_point": {"note": "An atom ended 1.0 Å from its start. A relaxation energy is a rough one, from an extended curve.", "level_above_valence_band_eV": 1.84, "distance_u½Å": 11.77, "relaxation_energies_eV": [1.8, 1.88], "barriers_eV": {"electron": "over 2.5", "hole": 0.0}}, "HSE06_in_288_sites_at_one_k_point": {"note": "An atom ended 0.3 Å from its start.", "level_above_valence_band_eV": 1.69, "distance_u½Å": 4.92, "relaxation_energies_eV": [1.64, 1.94], "barriers_eV": {"electron": "over 2.5", "hole": 0.0}, "cross_sections_at_300_K_cm²": {"electron": "under 1e-24"}}}, "host_crystal": {"primitive_cell_Å": ["4.9192 0.0000 0.0000", "-2.4596 4.2602 0.0000", "0.0000 0.0000 5.4160"], "supercell_matrix": [[-2, 1, 0], [-2, -3, 0], [2, 1, 2]], "nearest_image_Å": 13, "means_over_directions_in_r²SCAN": {"optical_permittivity": 2.4, "static_permittivity": 4.5, "mean_longitudinal_optical_phonon_meV": 124}, "masses_of_one_band_and_valley_in_HSE06": {"electron": {"density_of_states": 0.49, "harmonic_mean": 0.49}, "hole": {"density_of_states": 4.2, "harmonic_mean": 3.0}}}, "notes_on_the_results": {"notes_with_values_in_HSE06_unless_they_name_another_method": ["In Mg_Si–Sn_Si(+1), Mg has left its site.", "The search for starts, in HSE06 or r²SCAN, met a state well under its own lowest Mg_Si–Sn_Si(+1), at this charge or another, in which the host had rearranged further or another defect had formed. That state wasn't taken as a start.", "In Mg_Si–Sn_Si(0), Mg has left its site.", "When the search's Mg_Si–Sn_Si(+1), which is 1.53 eV above the lowest, was given an electron, it relaxed to a state 1.52 eV above the lowest Mg_Si–Sn_Si(0).", "In HSE06 and HISS the carrier changes its orbital on the defect between the minima. The curves keep to one orbital, so barriers beyond that change are less sure.", "A level that involves a strongly relaxed state can depend on the cell. "]}, "run_times": ["HSE06 relaxation and search for lower electronic states in our DFT code, 4 runs (144 atoms): 18 to 31 s each on one H200.", "HSE06 in our DFT code: both charges' relaxations, the points of both curves, and the searches for lower electronic states, 3 runs (72 to 288 atoms): 140 to 385 s each on one H200.", "HSE06 relaxation of the perfect supercell, and band edges in the primitive cell, in our DFT code, 3 runs (72 to 288 atoms): 14 to 18 s each on one H200.", "HSE06 electron–phonon couplings with the band edges in our DFT code, 2 runs (144 to 288 atoms): 116 to 361 s each on one H200.", "DD-r²SCAN in our DFT code: both charges' relaxations, the points of both curves, and the searches for lower electronic states (144 atoms): 256 s on one H200.", "DD-r²SCAN relaxation of the perfect supercell, and band edges in the primitive cell, in our DFT code (144 atoms): 14 s on one H200.", "HISS in our DFT code: both charges' relaxations, the points of both curves, and the searches for lower electronic states (144 atoms): 231 s on one H200.", "HISS relaxation of the perfect supercell, and band edges in the primitive cell, in our DFT code (144 atoms): 24 s on one H200.", "r²SCAN in our DFT code: both charges' relaxations, the points of both curves, and the searches for lower electronic states (144 atoms): 931 s on 32 vCPUs (Intel Xeon).", "r²SCAN relaxation of the perfect supercell, and band edges in the primitive cell, in our DFT code (144 atoms): 10 s on 32 vCPUs (AMD EPYC).", "two points in the RPA on HSE06's orbitals in our DFT code, in the small cell, 2 runs (72 atoms): 111 to 185 s each on one H200."]}